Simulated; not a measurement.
{"formula": "CaAg6F12", "space_group": "P-1", "property": "band gap", "method": {"name": "HSE06, without phonons or spin–orbit coupling", "program": "dft", "known_error": "We have no test on such magnets, and in our tests on 44 magnetic insulators of 3d metals HSE06 missed the measured gap by 0.7 eV on average."}, "notes": ["Coordinates of k are in the reciprocal axes of the conventional cell.", "The remaining notes are on the crystal's structure and ground state.", "r²SCAN can choose the wrong magnetic order, or give one to a crystal that really has none."], "caution": "The crystal's structure or ground state is in some doubt; see the notes after the results.", "values": {"band_gap_eV": 1.6, "gap_type": "indirect, but nearly direct", "valence_top_at": "zone-boundary point k = (0, 0, 0.5)", "conduction_bottom_at": "Γ", "least_direct_gap_eV": 1.62, "least_direct_gap_at": "Γ", "sizes_of_the_largest_moments_within_atomic_spheres_μB": {"Ag": 0.59, "F": 0.17}}, "structure": {"cell": {"a": 6.441, "b": 6.745, "c": 7.038, "alpha": 99.91, "beta": 98.64, "gamma": 103.53}, "sites": [["Ag", "2i", 0.1026, 0.272, 0.5969], ["Ag", "2i", 0.3241, 0.6064, 0.1226], ["Ag", "2i", 0.4113, 0.8493, 0.6862], ["Ca", "1a", 0, 0, 0], ["F", "2i", 0.0102, 0.1819, 0.2935], ["F", "2i", 0.1117, 0.3028, 0.9003], ["F", "2i", 0.1949, 0.6419, 0.4259], ["F", "2i", 0.3273, 0.9471, 0.0954], ["F", "2i", 0.3619, 0.1269, 0.6007], ["F", "2i", 0.4441, 0.5893, 0.7947]], "relaxed_in": "r²SCAN", "starting_structure": "a calculated one from the Alexandria database"}, "ground_state": {"method": "r²SCAN", "program": "dft", "energy_above_hull_meV_per_atom": 42, "band_gap_eV": 0.51, "magnetic_order": "antiferromagnetic"}, "notes_on_the_results": {"notes": ["The remaining notes are on the crystal's structure and ground state.", "The crystal's relaxation moved far from the starting structure.", "The crystal's relaxation began in space group R-3 with 19 atoms in the primitive cell, and didn't keep that symmetry."]}, "run_times": {"this_property": ["HSE06 single point with band energies (19 atoms, 36 k-points, bands at 8 k-points, spin-polarised): 3.0 min on 16 vCPUs (Intel Xeon).", "PBEsol+U single point (19 atoms, 12 k-points, spin-polarised): 15 s on 4 vCPUs (Intel Xeon).", "PBEsol+U single point (19 atoms, 12 k-points, spin-polarised): 18 s on 16 vCPUs (Intel Xeon).", "PBEsol+U search for the lowest filling of the orbitals (19 atoms, 12 k-points, spin-polarised, light settings): 43 s on 4 vCPUs (Intel Xeon).", "HSE06 single point with band energies (19 atoms, 36 k-points, bands at 8 k-points, spin-polarised): 14 min on 16 vCPUs (Intel Xeon).", "Together these used 4.8 vCPU-hours."]}}